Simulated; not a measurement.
{"formula": "BiCo2BP2O10", "space_group": "P2_1/m", "property": "relaxed structure and formation energy", "method": {"name": "r²SCAN+U (U = 2.3 eV on Co)", "program": "dft", "known_error": "On oxides and halides with a U in our tests, it missed measured formation enthalpies by 0.03 eV per atom and volumes by 1% on average. Its competing phases and elements may have used one too. Put on one zero, their energies agreed within 0.13 meV per atom in nine of ten, but about one magnetic run in fifty ended in another state."}, "notes": ["A learned potential took the relaxation's first steps, and DFT finished it. No distortion of lower symmetry was looked for, except any that an order of spins or orbitals brings, so the crystal may be unstable against one.", "The values with spin–orbit coupling rest on a further run, with no atom moved and the spins started along c. All the others leave it out. In our tests on four compounds of Pb, formation energies lay 0.12 eV per atom below measured enthalpies on average without the coupling, and 0.03 below with it.", "The hull is built from a list of measured and predicted phases of these elements, in the same method. Most of those were relaxed by a learned potential and then loosely by DFT, which in a few left the potential's cell as it was.", "The energies of the metals with a U, and of O₂, F₂ and Cl₂, each have a shift that is fitted to measured formation enthalpies.", "A label such as O1 counts that element's sites, in the structure's order.", "Our list of phases has no other structure of this formula, so none was compared.", "Its gap is called direct or indirect in the zone of the magnetic cell, which is twice as large as the crystal's primitive cell and folds its bands.", "In our tests on oxides, the gap in r²SCAN with a U missed measured ones by 0.5 eV on average, and was about as often too wide as too narrow.", "With spin–orbit coupling a gap in r²SCAN+U is usually too narrow, so it needn't be nearer the real one than the gap without.", "r²SCAN+U can choose the wrong magnetic order, or give one to a crystal that really has none."], "caution": "Some of these results are doubtful; see the notes after them.", "values": {"formation_energy_eV_per_atom": -2.162, "energy_above_hull_meV_per_atom": 0, "band_gap_eV": 3.84, "gap_is_direct": false, "least_direct_gap_eV": 3.85, "density_g_per_cm3": 5.31, "volume_Å3_per_atom": 10.93, "magnetic_order": "antiferromagnetic", "kind_of_order_is_decided_in_this_method": true, "net_moment_μB_per_formula_unit": 0.0, "formation_energy_with_spin_orbit_eV_per_atom": -2.131, "band_gap_with_spin_orbit_eV": 3.63, "dimensions_of_bonding": 3, "is_polar": false, "nearest_neighbours_Å": {"B–O": 1.45, "P–O": 1.52, "Co–O": 2.07, "Bi–O": 2.15}, "neighbours": {"Bi": "6 O at 2.15 to 2.45 Å", "Co": "6 O at 2.07 to 2.17 Å", "B": "4 O (1 at 1.45, 2 at 1.48 and 1 at 1.49 Å)", "P": "4 O (1 at 1.52, 2 at 1.54 and 1 at 1.55 Å)", "O1 and O2": "1 B at 1.45 to 1.49 Å, 1 Bi at 2.15 to 2.34 Å and 2 Co at 2.09 to 2.17 Å", "O3": "1 P at 1.54 Å and 2 Co at 2.07 and 2.10 Å", "O4 and O5": "1 P at 1.52 to 1.54 Å, 1 Co at 2.15 to 2.17 Å and 1 Bi at 2.38 to 2.45 Å", "O6": "1 B at 1.48 Å and 1 P at 1.55 Å (B–O–P 135°)"}, "shortest_distances_of_other_pairs_Å": {"Co–Co": 3.19, "Bi–Co": 3.45}, "lowest_mixture_of_other_formulas": [{"formula": "BiPO4", "space_group": "P2_1/c", "share_of_atoms": 0.375, "formation_energy_eV_per_atom": -2.187, "structure_is_from": "the Materials Project"}, {"formula": "Co3(PO4)2", "space_group": "P2_1/c", "share_of_atoms": 0.375, "formation_energy_eV_per_atom": -2.041, "structure_is_from": "the Materials Project"}, {"formula": "Co4B6O13", "space_group": "I-43m", "share_of_atoms": 0.221, "formation_energy_eV_per_atom": -2.239, "structure_is_from": "the Materials Project"}, {"formula": "BPO4", "space_group": "I-4", "share_of_atoms": 0.029, "formation_energy_eV_per_atom": -2.579, "structure_is_from": "the Materials Project"}], "energy_above_that_mixture_meV_per_atom": -7}, "measured": ["Measured at an unlisted temperature: a = 5.078 Å, b = 11.289 Å, c = 6.402 Å and β = 107.83° (Zhang et al., Inorganic Chemistry, 2012; COD 4330033). The relaxed volume is 0.1% larger. In the measured cell, the relaxed fractional coordinates put every atom within 0.05 Å of its measured place.", "Measured on BiCo2BP2O10 (phase not stated): density 5.319 g/cm³ (single crystal, calculated from X-ray cell).", "Measured: volume 10.92 Å³/atom (293 K, diffraction)."], "structure": {"cell": {"a": 5.064, "b": 11.292, "c": 6.441, "beta": 108.2}, "sites": [["Bi", "2e", 0.2478, 0.25, 0.0612], ["Co", "4f", 0.1453, 0.605, 0.6603], ["B", "2e", 0.4327, 0.25, 0.5145], ["P", "4f", 0.299, 0.5638, 0.214], ["O", "2e", 0.1438, 0.25, 0.3596], ["O", "2e", 0.6216, 0.25, 0.3859], ["O", "4f", 0.0959, 0.5465, 0.346], ["O", "4f", 0.145, 0.6245, 0.9954], ["O", "4f", 0.4323, 0.0524, 0.1788], ["O", "4f", 0.4569, 0.1441, 0.6554]], "relaxed_in": "r²SCAN+U (U = 2.3 eV on Co)", "before_relaxation": {"source": "a measured one from the Crystallography Open Database", "space_group": "P2_1/m", "cell": {"a": 5.078, "b": 11.289, "c": 6.402, "beta": 107.83}, "sites": [["Bi", "2e", 0.2466, 0.25, 0.0589], ["Co", "4f", 0.1466, 0.6045, 0.6631], ["B", "2e", 0.4392, 0.25, 0.5138], ["P", "4f", 0.2964, 0.5642, 0.2142], ["O", "2e", 0.1507, 0.25, 0.3575], ["O", "2e", 0.626, 0.25, 0.3808], ["O", "4f", 0.0932, 0.5475, 0.3462], ["O", "4f", 0.1452, 0.6257, 0.9951], ["O", "4f", 0.4286, 0.0518, 0.1786], ["O", "4f", 0.4612, 0.1449, 0.6557]]}}, "notes_on_the_results": {"notes": ["Through its 6 O, Bi shares edges with 4 Co and 1 B, and corners with 4 P. Through its 6 O, Co shares edges with 2 Bi and 2 Co, and corners with 2 B and 4 P. Through its 4 O, B shares an edge with 1 Bi, and corners with 4 Co and 2 P. Through its 4 O, P shares corners with 2 Bi, 4 Co and 1 B.", "The formation energy is relative to rhombohedral Bi, Co's fitted energy, α-rhombohedral B, black P (measured enthalpies usually start from red P or else from white P, which lies higher) and O₂'s fitted energy.", "The relaxed crystal is itself among the listed phases, and the Materials Project or the COD lists a sample in its space group.", "Occupations of the d shells' natural orbitals, out of 1 for each spin, with U = 2.3 eV on Co: Co, majority 1.00 × 4, 0.99 and minority 1.00, 0.99, 0.11, 0.09, 0.03.", "The electrons with a U may settle in several states, and this is the lowest that a search found in this cell.", "Its band edges weren't searched for again with spin–orbit coupling, so its gap with that may be too wide."]}, "run_times": {"relaxation_and_ground_state": ["The learned potential PET-OMat, first guess at the structure, which DFT may not use (32 atoms): 11 s on 4 vCPUs (Intel Xeon).", "r²SCAN+U single point, 28 runs (spin-polarised): from 11 s (32 atoms, 24 k-points, light settings) to 98 s (32 atoms, 120 k-points) on 16 vCPUs (AMD EPYC), summing to 10 min.", "r²SCAN+U single point (32 atoms, 24 k-points, light settings): 14 s on 4 vCPUs (AMD EPYC).", "r²SCAN+U search for the lowest filling of the orbitals, 2 runs (spin-polarised, light settings): 61 s (64 atoms, 4 k-points) and 5.6 min (32 atoms, 10 k-points) on 4 vCPUs (AMD EPYC).", "r²SCAN+U relaxation (32 atoms, 24 k-points, spin-polarised, 6 steps): 27 s on 16 vCPUs (AMD EPYC).", "r²SCAN+U single point with band energies, 3 runs (64 atoms, spin-polarised): from 39 s (12 k-points, bands at 14 k-points) to 95 s (60 k-points, bands at 51 k-points) on 16 vCPUs (AMD EPYC), summing to 3.0 min.", "r²SCAN+U+SOC single point with band energies (64 atoms, 12 k-points, bands at 14 k-points): 8.7 min on 32 vCPUs (AMD EPYC).", "Together these used 8.8 vCPU-hours."]}}